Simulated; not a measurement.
{"formula": "MnP2O7", "space_group": "P-1", "property": "magnetic ordering temperature, exchange couplings and magnons", "method": {"name": "r²SCAN+U (U = 1.7 eV on Mn) fit to collinear orders' energies, with a classical Monte Carlo", "program": "The DFT code and UppASD 6.0.2", "known_error": "On oxides and fluorides with a U it was mostly too low, and came within a quarter of the measured ordering temperature for 7 of 9 in our first test but only 1 of 11 in a second, where it gave 0.1 to 2 times the measured one, and it was far too high for a ferromagnetic iodide."}, "notes": ["These values belong to the calculated collinear order, which may well not be the real one, and another order would have others.", "The couplings are from the energies of collinear orders, with the relaxed crystal held. 24 runs were made, in cells of up to 40 atoms. The k-meshes have 24 to 45 points.", "The model leaves out anisotropy, which can hold a collinear order against a small gain.", "The Curie–Weiss temperature is much rougher than an ordering temperature, and can have the wrong sign where couplings compete.", "A coupling's neighbours are the number of such pairs that an atom of its first site has, on average.", "With the same couplings, quantum spins S would have mean-field and Curie–Weiss temperatures (S + 1)/S times as large as these classical ones.", "With a U the couplings and magnons may still be too strong. Classical spins order too low, which can hide that in the temperature.", "The remaining notes are on the crystal's structure and ground state.", "In our tests on oxides, the gap in r²SCAN with a U missed measured ones by 0.5 eV on average, and was about as often too wide as too narrow.", "r²SCAN+U can choose the wrong magnetic order, or give one to a crystal that really has none."], "caution": "Some of these results are doubtful; see the notes after them.", "values": {"curie_temperature_K": null, "mean_field_temperature_K": null, "curie_weiss_temperature_K": 8.4, "model_keeps_the_order": false, "magnon_bandwidth_meV": null, "mean_spins_with_what_they_induce_μB": {"Mn": 3.0}, "chief_couplings": [{"pair": "Mn–Mn", "distance_Å": 4.79, "neighbours": 1, "J_meV": -0.75}, {"pair": "Mn–Mn", "distance_Å": 4.79, "neighbours": 1, "J_meV": -0.04}, {"pair": "Mn–Mn", "distance_Å": 4.84, "neighbours": 1, "J_meV": 0.78}, {"pair": "Mn–Mn", "distance_Å": 4.84, "neighbours": 2, "J_meV": 0.66}, {"pair": "Mn–Mn", "distance_Å": 4.84, "neighbours": 1, "J_meV": 0.46}, {"pair": "Mn–Mn", "distance_Å": 6.25, "neighbours": 2, "J_meV": -0.02}, {"pair": "Mn–Mn", "distance_Å": 7.04, "neighbours": 1, "J_meV": 0.05}, {"pair": "Mn–Mn", "distance_Å": 7.12, "neighbours": 1, "J_meV": 0.04}, {"pair": "Mn–Mn", "distance_Å": 8.17, "neighbours": 2, "J_meV": 0.13}, {"pair": "Mn–Mn", "distance_Å": 8.21, "neighbours": 2, "J_meV": 0.04}]}, "structure": {"cell": {"a": 4.83, "b": 6.637, "c": 8.211, "alpha": 66.85, "beta": 89.54, "gamma": 89.42}, "sites": [["Mn", "2i", 0.2455, 0.2243, 0.238], ["P", "2i", 0.2514, 0.1036, 0.6584], ["P", "2i", 0.2664, 0.4424, 0.8239], ["O", "2i", 0.0535, 0.9565, 0.3123], ["O", "2i", 0.0786, 0.6377, 0.7296], ["O", "2i", 0.1527, 0.2823, 1.0002], ["O", "2i", 0.2798, 0.3206, 0.6929], ["O", "2i", 0.35, 0.1753, 0.4688], ["O", "2i", 0.4362, 0.4918, 0.1631], ["O", "2i", 0.4385, 0.9295, 0.7888]], "relaxed_in": "r²SCAN+U (U = 1.7 eV on Mn)", "starting_structure": "a calculated one from the Materials Project"}, "ground_state": {"method": "r²SCAN+U", "program": "dft", "energy_above_hull_meV_per_atom": 9, "magnetic_order": "ferromagnetic", "kind_of_order_is_decided_in_this_method": false}, "notes_on_the_results": {"notes": ["They are fitted to E = −Σ J e·e over pairs of unit vectors, so a positive J favours parallel spins. There are 13 couplings, out to 8.3 Å, which take in those of longer bonds. Of the couplings, 2 are too small to tell from none, and taken as none. The fit has no separate term for one bond within that reach, at 8.25 Å, so its coupling is either missing or taken in by others. The fit misses the energies by 0.01 meV per spin, where those energies span 3.0 meV per spin. One of the orders lies 0.12 meV per spin below the calculated order.", "All of one atom's couplings add up to: Mn +2.17 meV.", "Cooled in UppASD, the model ends in a spiral with a period of about 26 Å, 0.23 meV per spin below this order. That gain is 17.6% of the cooled state's energy. In that state the Mn–Mn pairs at 4.79 Å that are parallel in this order have a mean cosine of +0.05, and the Mn–Mn pairs at 4.84 Å that are parallel in this order have a mean cosine of +0.63.", "In a classical Monte Carlo (UppASD) the cooled state orders at 5.5 K, against 10 K in mean field. Since that state isn't the collinear order that was calculated, neither of its temperatures is given as a value.", "The remaining notes are on the crystal's structure and ground state.", "The crystal lies 9 meV per atom above another structure of this formula, one from the Materials Project in space group P-1 too but with its atoms arranged differently.", "The magnetic order is undecided, since the lowest states are too close to rank with confidence.", "The gap depends on the order: in r²SCAN+U and on the same k-points, another state, with opposed spins and no net moment, has a gap that is 0.09 eV wider."]}, "run_times": {"this_property": ["r²SCAN+U single point, 24 runs (spin-polarised): from 6 s to 28 s (both of those: 40 atoms, 24 k-points) on 16 vCPUs, summing to 4.6 min.", "UppASD, classical Heisenberg Monte Carlo temperature scan with the model's ground state (2 spins and 14 couplings per cell, supercells of some thousands of spins): 34 s on 16 vCPUs (AMD EPYC).", "Together these used 82 vCPU-minutes."]}}